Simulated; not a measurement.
{"formula": "BaB4S7", "space_group": "Pmn2_1", "property": "dielectric response", "method": {"name": "r²SCAN perturbation theory, at 0 K", "program": "dft", "known_error": "In our tests against measurements, in r²SCAN, electronic permittivities of main-group and closed-shell compounds were typically 4% too high (65 crystals), and static ones under 20 were 4% off (85, mostly measured at room temperature)."}, "notes": ["The indices and the reflectance, at normal incidence, hold well below the gap and above the vibrations, and the polarisability is by Clausius and Mossotti's relation. A single permittivity is a mean over directions, and the single index and the reflectance follow from the mean electronic permittivity. The principal indices are listed lowest first, and the birefringence is their spread.", "Tensors have x along a and y in the plane of a and b, and a Born tensor is that of the atom at its site's listed position, with a row for each direction of the field. An element's sites are numbered in the structure's order.", "The listed frequencies are harmonic, at Γ and transverse, with each degenerate set given once. Stability away from Γ wasn't calculated.", "The static permittivity is for a cell that keeps its shape, so it leaves out any part from a piezoelectric strain.", "The remaining notes are on the crystal's structure and ground state.", "The gap in r²SCAN is typically 20 to 30% too narrow, by our tests."], "caution": "Some of these results are doubtful; see the notes after them.", "values": {"static_permittivity": 9.55, "electronic_permittivity": 5.94, "ionic_permittivity": 3.61, "refractive_index": 2.44, "principal_refractive_indices": [2.423, 2.428, 2.457], "birefringence": 0.034, "reflectance_below_the_gap": 0.175, "electronic_polarisability_Å3_per_formula_unit": 29.8, "static_permittivity_tensor": [[9.51, 0, 0], [0, 9.31, 0], [0, 0, 9.83]], "electronic_permittivity_tensor": [[5.9, 0, 0], [0, 5.87, 0], [0, 0, 6.04]], "born_charges_e": [{"site": "Ba", "mean": 2.98, "tensor": [[3.1, 0, 0], [0, 2.92, -0.01], [0, -0.04, 2.92]]}, {"site": "B1", "mean": 1.77, "tensor": [[1.77, -0.3, -0.38], [0.14, 1.9, -0.2], [0.14, 0.05, 1.63]]}, {"site": "B2", "mean": 1.75, "tensor": [[1.85, -0.02, -0.32], [-0.46, 1.57, 0.27], [0.15, 0, 1.84]]}, {"site": "S1", "mean": -1.57, "tensor": [[-2.15, 0, 0], [0, -1.3, -0.06], [0, -0.2, -1.28]]}, {"site": "S2", "mean": -1.48, "tensor": [[-1.51, -0.34, 0.43], [-0.24, -1.39, 0.37], [0.36, 0.24, -1.54]]}, {"site": "S3", "mean": -1.54, "tensor": [[-1.49, 0.29, 0.16], [0.42, -1.77, 0.09], [0.04, 0.11, -1.36]]}, {"site": "S4", "mean": -1.2, "tensor": [[-1.09, -0.12, -0.25], [-0.1, -1.12, 0.29], [-0.32, 0.18, -1.39]]}], "infrared_active_frequencies_cm-1": [62, 65, 90, 93, 97, 106, 145, 150, 152, 170, 178, 186, 204, 226, 235, 236, 254, 255, 262, 273, 286, 303, 321, 333, 343, 348, 364, 385, 390, 405, 408, 423, 427, 428, 525, 529, 540, 597, 602, 609, 615, 643, 646, 651, 656, 670, 679, 683, 687, 752, 752, 784], "permittivity_that_each_adds": [0.18, 0.12, 0.55, 0.62, 0.75, 0.1, 0.0, 0.0, 0.01, 0.04, 0.01, 0.06, 0.05, 0.0, 0.01, 0.01, 0.0, 0.0, 0.04, 0.02, 0.0, 0.0, 0.01, 0.0, 0.01, 0.0, 0.0, 0.0, 0.0, 0.0, 0.0, 0.0, 0.0, 0.01, 0.12, 0.01, 0.02, 0.04, 0.15, 0.02, 0.01, 0.21, 0.0, 0.02, 0.16, 0.0, 0.05, 0.0, 0.0, 0.0, 0.13, 0.0], "other_optical_frequencies_cm-1": [91, 101, 153, 169, 212, 250, 281, 320, 349, 383, 433, 524, 590, 616, 652, 668, 746], "highest_polar_longitudinal_frequency_cm-1": 784}, "structure": {"cell": {"a": 13.388, "b": 5.581, "c": 5.38}, "sites": [["Ba", "2a", 0, 0.1987, 0], ["B", "4b", 0.1243, 0.6715, 0.4076], ["B", "4b", 0.248, 0.1761, 0.4302], ["S", "2a", 0, 0.8093, 0.5247], ["S", "4b", 0.1284, 0.7126, 0.0527], ["S", "4b", 0.1283, 0.3415, 0.5037], ["S", "4b", 0.2371, 0.8459, 0.5536]], "relaxed_in": "r²SCAN", "starting_structure": "a calculated one from the Alexandria database"}, "ground_state": {"method": "r²SCAN", "program": "dft", "energy_above_hull_meV_per_atom": 15, "magnetic_order": "none"}, "notes_on_the_results": {"notes": ["The k-mesh may be coarse for the vibrations. It wasn't refined further, since a small error in their forces would change the static permittivity by under 4%.", "Of the 3.61 that the ions add to the mean permittivity, 0.75 comes from the vibration at 97 cm⁻¹ (kinetic energy 52% Ba and 40% S), 0.62 from that at 93 cm⁻¹ (64% Ba and 31% S) and 0.55 from that at 90 cm⁻¹ (60% Ba and 35% S). The lowest vibration that adds 0.1 or more is at 62 cm⁻¹ (85% Ba and 14% S), and adds 0.18. The polar vibrations' mean frequency, weighted by what each adds and taken over inverse squares, is 107 cm⁻¹.", "The lowest optical vibration's kinetic energy is 85% Ba and 14% S, and the highest one's 83% B and 17% S."]}, "run_times": {"this_property": ["r²SCAN DFPT Γ-point phonons, permittivity and Born charges with their ground state (24 atoms, 24 k-points, further k-points of its own for the field's response): 55 s on 16 vCPUs (AMD EPYC)."]}}